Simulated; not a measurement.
{"formula": "BaTiO3", "space_group": "P4mm", "property": "point defect", "of": {"defect": "Cu on Ba's site"}, "method": {"name": "r²SCAN supercell at one k-point, searched from several starting structures in PBEsol, corrected for its size, and set against HSE06's band edges, with the energies of the states that are stable or nearly so from a larger supercell of 130 atoms", "program": "VASP 6.6.1, with our DFT code for the band edges and the permittivity, and pydefect 0.10.1 for the correction", "known_error": "Twenty-nine levels of Ti to Cu, nearly all in tetrahedral semiconductors, were 0.2 eV from measured ones on average, but both in gaps of over 3.5 eV were 0.8 too high; formation energies were 0.5 eV off for Schottky and Frenkel pairs, nearly all in halides, and a like calculation of neutral oxygen vacancies was 0.8 eV off; those tests had no larger supercell. This method failed a later check on 3d metals on a host atom's site, though it would have passed without the cases in Ge. It missed 8 of 35 measured levels, and we allowed at most a fifth. With each missed one put at a band edge, it was off by 19% of the gap on average, and a guess of mid-gap by 23%. That leaves out 10 more, which it hadn't been run for. Of the 19 in hosts other than Ge it missed 1, and was off by 10%, against that guess's 24%."}, "notes": ["Charges from +1 to −3 were calculated, in a supercell of 60 atoms whose images lie 9.8 Å apart. There, at one mean-value k-point, away from Γ, VASP relaxed 29 defect structures with PBEsol, and then, with r²SCAN, the best at each charge that the defect held. A relaxation stops, often at its first step in the second functional, once it is predicted to gain under 4 meV more in the first or 8 meV in the second, and that gain is counted. One that runs out of steps may have up to 50 meV left. The size correction (after Kumagai and Oba) uses a static permittivity taken as 21 to over 200 by axis. In our DFT code's perturbation theory with r²SCAN a polar vibration is imaginary, at 129i cm⁻¹, so the crystal has no static permittivity of its own, and that vibration is taken as real and very soft.", "Where Cu has a partly filled d or f shell, its levels are less sure, since r²SCAN misplaces such a shell.", "Each charge's spin was chosen at a k-point that splits degenerate levels, and in PBEsol unless another came close there, so a higher one may be the true one. Only the nearest neighbours are listed, so longer bonds may be left out. In such a compound of Ti, HSE06's gap may be too wide as well as too narrow, and the levels' depths err with it. The edges' error also passes into the formation energies of charged states, and of those with a shallow or localised carrier.", "The remaining notes are on the crystal's structure and ground state.", "The gap in r²SCAN is typically 20 to 30% too narrow, by our tests."], "caution": "Some of these results are doubtful; see the notes after them.", "structure": {"cell": {"a": 3.972, "c": 4.113}, "sites": [["Ba", "1a", 0, 0, 0], ["Ti", "1b", 0.5, 0.5, 0.4819], ["O", "1b", 0.5, 0.5, 0.0391], ["O", "2c", 0.5, 0, 0.5222]], "relaxed_in": "r²SCAN", "starting_structure": "a measured one from the Crystallography Open Database"}, "values": {"host_band_gap_eV": 3.31, "stable_charges": [1, 0, -1], "transition_levels": [{"charges": "+1/0", "above_valence_band_eV": 1.38, "below_conduction_band_eV": 1.93}, {"charges": "0/-1", "above_valence_band_eV": 2.6, "below_conduction_band_eV": 0.71}], "formation_energy_with_fermi_level_at_valence_band_top_eV": {"+1": -0.26, "0": 1.11, "-1": 3.72}, "formation_energy_with_fermi_level_in_mid_gap_eV": 1.11, "growth_for_these_energies": {"favours_the_defect": "most", "chemical_potentials_from_elements_at_0_K_eV": {"Cu": -0.44, "Ba": -5.8}, "in_equilibrium_with": ["solid CuO from the Materials Project", "solid Ba₄Ti₁₃O₃₀ from the Materials Project"]}, "unpaired_electrons": {"+1": 0, "0": 1, "-1": 0}, "capture_of_a_carrier": {"charge_before": 1, "captures": "electron", "zero_phonon_line_eV": 1.93, "relaxation_energy_eV": 1.03, "mean_phonon_energy_meV": 71, "huang_rhys_factor": 14.5, "classical_barrier_to_nonradiative_capture_eV": 0.2, "emission_peak_if_radiative_eV": 0.91, "emission_width_at_300_K_eV": 0.68}}, "ground_state": {"method": "r²SCAN", "program": "our DFT code", "energy_above_hull_meV_per_atom": 0, "magnetic_order": "none"}, "notes_on_the_results": {"notes": ["By its imaginary polar vibration the perfect crystal would distort at 0 K, and these numbers are for the undistorted form.", "Aligned by the mean electrostatic potential, HSE06's valence-band top lies 0.71 eV below r²SCAN's, and its conduction-band bottom 0.42 eV above r²SCAN's, whose gap is 2.18 eV with the supercell's settings. Unless it is said below, a deep level stays put while those edges move, so its depth changes by that edge's shift.", "With r²SCAN, VASP also relaxed the states that are stable or nearly so in a larger supercell, of 130 atoms whose images lie 12.6 Å apart, and corrected them likewise. That changed their energies by −0.08 eV at +1, −0.03 eV at 0 and −0.02 eV at −1. The results include those changes, while the structures, the relaxation that follows a capture and any other state's energy are the first cell's. Counting from the valence-band top, the first cell alone gave (+1/0) at 1.33 eV; (0/−1) at 2.59 eV.", "At a charge of −1, it has 4 O at 2.14 to 2.21 Å, where Ba had 12 O at 2.79 to 2.93 Å (of which 8 O are now 3.04 to 3.82 Å away), and lies 1.1 Å off the site. At a charge of 0, with one unpaired electron and 57% of the atoms' spin on one Cu, it has 4 O at 1.97 Å, where Ba had 12 O at 2.79 to 2.93 Å (of which 8 O are now 3.21 to 4.06 Å away), and lies 1.4 Å off the site. At a charge of +1, it has 4 O at 1.85 Å, where Ba had 12 O at 2.79 to 2.93 Å (of which 8 O are now 3.28 to 4.16 Å away), and lies 1.5 Å off the site.", "At a charge of +1 the defect can capture an electron from the conduction-band bottom, which frees 1.93 eV. The atoms then move, by 1.6 amu^½ Å in mass-weighted distance, and give 1.03 eV to phonons, so the emission peaks at 0.91 eV. Of that relaxation, 0.36 eV is the correction for the cell's size, mostly for the ions' polarisation beyond it. The motion and its forces are only those within the cell. By the forces that set off that motion, the phonons' mean energy is 71 meV, and so the Huang–Rhys factor is 14. That makes the band 0.63 eV wide at half its height in the cold, and 0.68 eV at 300 K. The two states' parabolas cross 0.20 eV up, which is the classical barrier to capture without light. Any error in HSE06's gap passes into these energies. Stiff modes rule the phonons' mean energy, so the Huang–Rhys factor is a lower bound. This isn't the light of a transition within Cu's own d or f shells, which wasn't calculated. In our tests in GaN, this method's emission peaks were 0.15 to 0.9 eV too low.", "O₂ is taken as no richer than at 1000 K and 1 bar, and all else is at 0 K. With the Fermi level less than 0.26 eV above the valence-band top its energy is below zero, so it would form until it had pushed the Fermi level back.", "Another form of this crystal is 2 meV per atom lower, so this one may be unstable to a distortion that this supercell can't hold.", "The functionals r²SCAN, HSE06 and DD-RSH-CAM agree that this defect can turn positive (a donor level) or negative (an acceptor level), and that it is stable at a charge of +1, 0 and −1. A level counts here however deep it is, and needn't dope the crystal. Of the levels that can be compared, (+1/0) differs most: r²SCAN, HSE06 and DD-RSH-CAM put it 42%, 30% and 16% of the way up their gaps, and differ by 26% of the gap. These results aren't independent: each hybrid starts from r²SCAN's structures and spins and tries no other charge, and r²SCAN takes HSE06's band edges.", "Across a series of dopants on Ba's site in this crystal, r²SCAN, HSE06 and DD-RSH-CAM mostly agree on the trend of the levels that all three give as values. Among 9 dopants, 15 pairs of those levels have the same charges and lie at least 5% of the gap apart in some functional, and all three put 12 of these pairs in the same order. That leaves out any level that one of them doesn't settle, on which they may agree less. On whether a dopant can turn positive, negative, both or neither anywhere in the gap, they agree for 7 of the 7 whose stable charges all three give."]}, "run_times": {"this_property": ["Our DFT code, r²SCAN single point (5 atoms, 128 k-points): 5 s on 4 vCPUs (AMD EPYC).", "Our DFT code, HSE06 single point (5 atoms, 128 k-points): 11 s on 16 vCPUs (AMD EPYC).", "Our DFT code, r²SCAN single point with band energies (5 atoms, 250 k-points, bands at 4 k-points): 5 s on 4 vCPUs (AMD EPYC).", "Our DFT code, r²SCAN DFPT Γ-point phonons, permittivity and Born charges with their ground state (5 atoms, 250 k-points, further k-points of its own for the field's response): 31 s on 4 vCPUs (Intel Xeon).", "pydefect, finite-size charge corrections, 31 runs: 2 to 6 s each on 4 vCPUs (AMD EPYC), summing to 98 s.", "Its runs, timed or not, include those on the perfect crystal, and any on an element, but not those behind its hull of competing phases."]}}